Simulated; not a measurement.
{"formula": "Mg2CdZnO4", "space_group": "I-42m", "property": "point defect", "of": {"defect": "interstitial H"}, "method": {"name": "r²SCAN supercell at one k-point, searched from several starting structures in PBEsol, corrected for its size, and set against HSE06's band edges", "program": "VASP 6.6.1, with our DFT code for the band edges and the permittivity, and pydefect 0.10.1 for the correction", "known_error": "Hydrogen's levels were 0.07 eV from measured ones on average in eight semiconductors; formation energies were 0.5 eV off for Schottky and Frenkel pairs, nearly all in halides, and a like calculation of neutral oxygen vacancies was 0.8 eV off."}, "notes": ["Charges from +1 to −1 were calculated, in a supercell of 80 atoms whose images lie 10.4 Å apart. There, at one mean-value k-point, away from Γ, VASP relaxed ten defect structures with PBEsol, and then, with r²SCAN, the best at each charge that the defect held. A relaxation stops, often at its first step in the second functional, once it is predicted to gain under 4 meV more in the first or 8 meV in the second, and that gain is counted. One that runs out of steps may have up to 50 meV left. The size correction (after Kumagai and Oba) uses a static permittivity of 7.2 to 7.5 by axis.", "Only its likeliest places were calculated, so a lower one may have been missed. Only the nearest neighbours are listed, so longer bonds may be left out. HSE06 often makes so wide a gap too narrow, by a few tenths of an eV or, in the widest, by over 2 eV, so levels may lie further from one edge or both than is given, and one just inside the true gap may be missed. The edges' error also passes into the formation energies of charged states, and of those with a shallow or localised carrier.", "The remaining notes are on the crystal's structure and ground state.", "The gap of an oxide of Zn, Cd, In or tetravalent Sn in r²SCAN is often half the real one."], "caution": "Some of these results are doubtful; see the notes after them.", "values": {"host_band_gap_eV": 2.99, "stable_charges": [1, 0], "transition_levels": [{"charges": "+1/0", "above_valence_band_eV": 2.92, "below_conduction_band_eV": 0.07, "kind": "shallow donor"}], "formation_energy_with_fermi_level_at_valence_band_top_eV": {"+1": -1.33, "0": 1.58}, "formation_energy_with_fermi_level_in_mid_gap_eV": 0.16, "growth_for_these_energies": {"favours_the_defect": "most", "chemical_potentials_from_elements_at_0_K_eV": {"H": -0.71}, "in_equilibrium_with": ["H₂ gas at 1000 K and 1 bar"]}}, "structure": {"cell": {"a": 4.707, "c": 9.241}, "sites": [["Mg", "4d", 0, 0.5, 0.25], ["Cd", "2a", 0, 0, 0], ["Zn", "2b", 0, 0, 0.5], ["O", "8i", 0.2304, 0.2304, 0.3649]], "relaxed_in": "r²SCAN", "starting_structure": "a calculated one from the Alexandria database"}, "ground_state": {"method": "r²SCAN", "program": "our DFT code", "energy_above_hull_meV_per_atom": 99, "magnetic_order": "none"}, "notes_on_the_results": {"notes": ["Aligned by the mean electrostatic potential, HSE06's valence-band top lies 0.83 eV below r²SCAN's, and its conduction-band bottom 0.26 eV above r²SCAN's, whose gap is 1.90 eV with the supercell's settings. Unless it is said below, a deep level stays put while those edges move, so its depth changes by that edge's shift.", "The level (+1/0) is shallow: no deeper state of its electron was found by a search that began in PBEsol, and a hydrogen-like model with a calculated band mass of 0.28 free-electron masses binds it by roughly 0.071 eV.", "At a charge of +1, it has 1 O at 0.99 Å.", "With the Fermi level at the valence-band top, the formation energy is 5.41 eV at a charge of −1. By these runs that charge is never stable, and in a larger cell the defect may not keep it.", "H₂ is taken as no richer than at 1000 K and 1 bar, and all else is at 0 K. Steam and hydrogen's other gaseous compounds are counted only as solids at 0 K, so in a crystal that hydrogen reduces easily the true formation energy is higher. With the Fermi level less than 1.33 eV above the valence-band top its energy is below zero, so it would form until it had pushed the Fermi level back."]}, "run_times": {"this_property": ["Our DFT code, r²SCAN single point (8 atoms, 5×5×5 k-mesh): 4 s on 4 vCPUs (AMD EPYC 9R45).", "Our DFT code, HSE06 single point with band energies (8 atoms, 5×5×5 k-mesh, bands at 1 k-point): 26 s on 16 vCPUs (Intel Xeon).", "Our DFT code, r²SCAN single point with band energies (8 atoms, 6×6×6 k-mesh, bands at 4 k-points): 7 s on 4 vCPUs (Intel Xeon).", "Our DFT code, r²SCAN DFPT Γ-point phonons, permittivity and Born charges with their ground state (8 atoms, 128 k-points, further k-points of its own for the field's response): 39 s on 4 vCPUs (AMD EPYC).", "pydefect, finite-size charge corrections, 10 runs: 2 to 3 s each on 4 vCPUs (AMD EPYC), summing to 28 s.", "Its runs, timed or not, include those on the perfect crystal, and any on an element, but not those behind its hull of competing phases."]}}